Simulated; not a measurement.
{"formula": "Ba5P", "space_group": "C2/m", "property": "relaxed structure and formation energy", "method": {"name": "r²SCAN", "program": "dft", "known_error": "On alloys and other crystals with few anions or none in our tests, it missed measured formation enthalpies by 0.05 eV per atom and volumes by 1.5% on average. Its competing phases and elements may have used any of our builds. Put on one zero, their energies agreed within 0.13 meV per atom in nine of ten, but about one magnetic run in fifty ended in another state."}, "notes": ["A learned potential took the relaxation's first steps, and DFT finished it. No distortion of lower symmetry was looked for, except any that an order of spins or orbitals brings, so the crystal may be unstable against one.", "The hull is built from a list of measured and predicted phases of these elements, in the same method. Most of those were relaxed by a learned potential and then loosely by DFT, which in a few left the potential's cell as it was.", "The states at the Fermi level are averaged over about 0.1 eV.", "A label such as Ba1 counts that element's sites, in the structure's order.", "The formation energy is relative to bcc Ba and black P (measured enthalpies usually start from red P or else from white P, which lies higher).", "Our list of phases has no other structure of this formula, so none was compared."], "caution": "Some of these results are doubtful; see the notes after them.", "values": {"formation_energy_eV_per_atom": -0.446, "energy_above_hull_meV_per_atom": 73, "cohesive_energy_eV_per_atom": 2.71, "band_gap_eV": 0.0, "states_at_fermi_level_per_eV_per_atom": 0.71, "unenhanced_sommerfeld_coefficient_mJ_per_K2_per_mol_of_atoms": 1.68, "density_g_per_cm3": 3.75, "volume_Å3_per_atom": 53.02, "magnetic_order": "antiferromagnetic", "kind_of_order_is_decided_in_this_method": true, "net_moment_μB_per_formula_unit": 0.0, "dimensions_of_bonding": 3, "is_polar": false, "nearest_neighbours_Å": {"Ba–P": 3.26, "Ba–Ba": 3.63}, "neighbours": {"Ba1": "12 Ba (8 at 4.18 to 4.55 and 4 at 5.12 Å)", "Ba2": "2 P at 3.37 Å and 12 Ba (2 at 3.63 to 3.66, 3 at 4.18 to 4.55 and 7 at 5.12 to 5.30 Å)", "Ba3": "2 P at 3.26 Å (80° apart) and 8 Ba (2 at 3.63 to 3.66 and 6 at 4.18 to 4.41 Å)", "P": "8 Ba (4 at 3.26 and 4 at 3.37 Å) [PBa₈ cube]"}, "lowest_mixture_of_other_formulas": [{"formula": "Ba", "share_of_atoms": 0.556}, {"formula": "Ba5P3", "space_group": "P6_3/mcm", "share_of_atoms": 0.444, "formation_energy_eV_per_atom": -1.168, "structure_is_by_analogy": true}], "energy_above_that_mixture_meV_per_atom": 73}, "structure": {"cell": {"a": 15.724, "b": 4.178, "c": 11.336, "beta": 121.33}, "sites": [["Ba", "2a", 0, 0, 0], ["Ba", "4i", 0.3389, 0, 0.2488], ["Ba", "4i", 0.3933, 0, 0.6044], ["P", "2c", 0, 0, 0.5]], "relaxed_in": "r²SCAN", "before_relaxation": {"source": "a calculated one from the Alexandria database", "space_group": "C2/m", "cell": {"a": 15.336, "b": 4.206, "c": 10.849, "beta": 116.26}, "sites": [["Ba", "2a", 0, 0, 0], ["Ba", "4i", 0.3406, 0, 0.2406], ["Ba", "4i", 0.3888, 0, 0.6091], ["P", "2c", 0, 0, 0.5]]}}, "notes_on_the_results": {"notes": ["Only some starts reach its moments, and DFT often gives such a metal moments that the real one lacks, so this one's may not be real.", "Against the structure on which the magnetic orders were first compared, the lowest one's relaxation strains the crystal by up to 1.9% and shifts atoms by up to 0.05 Å."]}, "run_times": {"relaxation_and_ground_state": ["The learned potential PET-MAD, first guess at the structure, which DFT may not use (6 atoms): 11 s on 4 vCPUs (Intel Xeon).", "r²SCAN single point, 7 runs (6 atoms): from 12 s (108 k-points, light settings) to 88 s (108 k-points, spin-polarised, light settings) on 4 vCPUs (Intel Xeon), summing to 7.0 min.", "r²SCAN single point, 4 runs (12 atoms, 60 k-points, spin-polarised, light settings): 15 to 61 s each on 16 vCPUs, summing to 2.1 min.", "r²SCAN relaxation, 9 runs: from 20 s (6 atoms, 120 k-points, 8 steps) to 4.4 min (12 atoms, 150 k-points, spin-polarised, 7 steps) on 16 vCPUs (Intel Xeon), summing to 19 min.", "r²SCAN single point with band energies (12 atoms, 150 k-points, bands at 125 k-points, spin-polarised): 3.2 min on 16 vCPUs (Intel Xeon).", "Together these used 6.9 vCPU-hours."]}}